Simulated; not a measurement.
{"formula": "AlSb", "space_group": "F-43m", "property": "relaxed structure and ground state", "method": {"name": "HSEsol", "program": "dft", "in_general": "The crystal is relaxed with density functional theory in a plane-wave PAW code, using HSEsol, a hybrid of PBEsol with a quarter of exact exchange at short range, with spin. DFT starts from a learned potential's guess (PET-MAD or PET-OMat) where that lies near the starting structure, and from the starting structure too where the guess goes far. A few collinear magnetic orders are tried wherever a moment survives, and the relaxation keeps the starting symmetry unless such an order lowers it. All this is at 0 K, for perfectly ordered crystals, without zero-point energy, spin–orbit coupling, a Hubbard U or long-range dispersion forces. Here r²SCAN relaxes each crystal first and searches its magnetic orders. HSEsol then relaxes it again on a coarser k-mesh, and its energy is corrected to the usual mesh by the change that r²SCAN shows between the two. In HSE06, where we tested it, that leaves an error of about 2 meV per atom in an insulator, and up to 20 in a metal. Where both functionals give a crystal no moments and a gap of over 0.15 eV, and r²SCAN shows that the coarser mesh displaces its structure, that is corrected in the same way.", "caveats": ["HSEsol keeps HSE06's screening length, which HSE06's authors chose partly by its agreement with 13 solids' measured band gaps, and this crystal may have been among them."]}, "values": {"volume_Å3_per_atom": 28.81, "density_g_per_cm3": 4.29, "formation_energy_eV_per_atom": -0.262, "band_gap_eV": 1.68, "least_direct_gap_eV": 2.36, "magnetic_order": "none"}, "structure": {"cell": {"a": 6.131}, "sites": [["Al", "4a", 0, 0, 0], ["Sb", "4c", 0.25, 0.25, 0.25]], "relaxed_in": "HSEsol", "starting_structure": "a measured one from the Crystallography Open Database", "before_relaxation": {"space_group": "F-43m", "cell": {"a": 6.126}, "sites": [["Al", "4a", 0, 0, 0], ["Sb", "4c", 0.25, 0.25, 0.25]]}}, "measured": ["Measured at an unlisted temperature: a = 6.135 Å (Wyckoff, Crystal Structures, volume 1, 1963; COD 9008832). The relaxed volume is 0.2% smaller.", "The calculation began from the structure of COD 1010152 (Owen and Preston, Proceedings of the Physical Society of London, 1923, doi:10.1088/1478-7814/36/1/339)."], "notes_on_the_results": {"notes": ["Relaxed AlSb: space group F-43m, 2 atoms in the primitive cell, 28.81 Å³ per atom, 4.29 g/cm³", "Neighbours: Al has 4 Sb at 2.65 Å [tetrahedron]. Sb has 4 Al at 2.65 Å [tetrahedron].", "Formation energy: −0.262 eV per atom, from fcc Al (space group Fm-3m) and rhombohedral Sb (space group R-3m).", "Magnetism: no moments.", "r²SCAN had relaxed the crystal to 29.47 Å³ per atom.", "Band gap (HSEsol): 1.68 eV, indirect, from Γ to a point near k = (0.89, 0, 0). The least direct gap is 2.36 eV, at Γ. On this structure r²SCAN's gap is 1.47 eV, and its least direct gap is 2.23 eV. Here k is in the reciprocal axes of the conventional cell."]}, "run_times": {"this_calculation": ["r²SCAN single point, 4 runs (2 atoms): from 1 s (5×5×5 k-mesh) to 3 s (6×6×6 k-mesh, spin-polarised) on 4 vCPUs (Intel Xeon), summing to 8 s.", "r²SCAN relaxation (2 atoms, 6×6×6 k-mesh, 4 steps): 4 s on 4 vCPUs (Intel Xeon).", "HSEsol relaxation (2 atoms, 5×5×5 k-mesh, 4 steps): 11 s on 16 vCPUs (Intel Xeon).", "r²SCAN single point with band energies, 2 runs (2 atoms, 6×6×6 k-mesh): 1 s (bands at 19 k-points) and 2 s (bands at 46 k-points) on 4 vCPUs (Intel Xeon).", "HSEsol single point with band energies (2 atoms, 6×6×6 k-mesh, bands at 3 k-points): 6 s on 16 vCPUs (Intel Xeon).", "Together these used 5.5 vCPU-minutes."]}}